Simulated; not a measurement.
{"formula": "SrCaGa2N2", "space_group": "P4mm", "property": "surface energy and work function", "of": {"face": "(0 0 1)", "terminations": ["Ca, with N at 0.18 Å beneath it as cut", "Sr, with N at 0.20 Å beneath it as cut"]}, "method": {"name": "r²SCAN on a slab", "program": "dft", "known_error": "In our r²SCAN tests, work functions were 0.2 eV too low on average and up to 0.7 (37 faces of 16 crystals), and five elements' mean surface energies within 21% of measurement; compounds' are untested."}, "notes": ["The surface stress is rough: in our test on one face of a metal, it went from 0.8 to 1.9 N/m with the mesh and the thickness.", "The cut breaks 7.3 Ca–N (2.53 Å) and 7.3 Sr–N (2.52 Å) bonds per nm², for the two new faces together.", "The slab's two sides differ, so its energy and stress are their means, and any pair of numbers is in the order of the terminations.", "The slab is bare and stoichiometric. A learned potential (PET-OMat) chose its cut and starting positions, from which r²SCAN relaxed it, with its middle held. A reconstruction may have been missed, and no other thickness was tried."], "caution": "Some of these results are doubtful; see the notes after them.", "structure": {"cell": {"a": 3.691, "c": 7.627}, "sites": [["Sr", "1a", 0, 0, 0], ["Ca", "1b", 0.5, 0.5, 0.3066], ["Ga", "1a", 0, 0, 0.5709], ["Ga", "1b", 0.5, 0.5, 0.7326], ["N", "1a", 0, 0, 0.3299], ["N", "1b", 0.5, 0.5, 0.9745]], "relaxed_in": "r²SCAN", "starting_structure": "a calculated one from the Open Quantum Materials Database", "slab": {"atoms": 12, "thickness_A": 15.3, "surface_cell": {"a": 3.69, "b": 3.69, "gamma": 90.0}}}, "values": {"mean_surface_energy_J_per_m2": 0.77, "work_function_eV": [2.2, 1.17], "mean_tensile_surface_stress_averaged_over_directions_N_per_m": 2.3, "outer_atoms_move_out_from_slab_middle_A": [{"Ca": -0.05}, {"Sr": 0.03}]}, "ground_state": {"method": "r²SCAN", "program": "dft", "energy_above_hull_meV_per_atom": 50, "magnetic_order": "none"}, "notes_on_the_results": {"notes": ["A work function as low as this is doubtful, and the real one is probably higher."]}, "run_times": {"this_property": ["The learned potential PET-OMat, first guess at the structure, which DFT may not use (6 atoms): 10 s on 4 vCPUs (AMD EPYC).", "The learned potential PET-OMat, screening and relaxations of candidate slabs, 3 runs (at most 112 atoms): from 48 s (1 face) to 4.3 min (14 faces) on 16 vCPUs (AMD EPYC), summing to 6.8 min.", "r²SCAN relaxation in a fixed cell, 4 runs (cell with vacuum): from 17 s (12 atoms, 100 k-points, 5 steps) to 83 s (48 atoms, 25 k-points, 6 steps) on 16 vCPUs, summing to 3.1 min.", "r²SCAN single point, 4 runs: from 16 s (12 atoms, 1,152 k-points) to 93 s (48 atoms, 64 k-points, cell with vacuum) on 16 vCPUs (AMD EPYC), summing to 3.7 min.", "r²SCAN single point, 3 runs: from 33 s (6 atoms, 2,025 k-points) to 2.1 min (6 atoms, 2,200 k-points) on 4 vCPUs (Intel Xeon), summing to 3.5 min.", "Together these used 3.9 vCPU-hours.", "These runs were for 4 cuts of its faces together."]}}